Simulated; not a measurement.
{"molecule": "NiMe", "what": "How methylnickel ionises, takes up an electron and breaks into ions, in the gas", "formula": "CH3Ni", "ligands": {"Me": "methyl"}, "about": "Each species is calculated as one molecule in vacuum, in its lowest form found. Molecules are chosen to fill series, and some have never been made.", "series": ["The ions of MMe, in the gas", "The ions of NiX, in the gas", "Ions by the loss of Me from MMe, in the gas", "Ions by the loss of X from NiX, in the gas"], "method": {"program": "PySCF 2.15.1, with density fitting. Our own code converges most of its orbitals, by direct minimisation, moves the atoms, and does some of its sums in a faster order.", "structures": "Relaxed in ωB97X-D3(BJ) and def2-TZVP (def2-SVP on C and H past 12 atoms), with core potentials beyond Kr, and with diffuse s and p functions for an anion. Differences of its forces gave the harmonic vibrations. Hirshfeld's charges and spins rest on spherical, spin-restricted Hartree–Fock atoms in their ground configurations, with fractional fillings.", "search": "A neutral's shapes, conformers and spins were searched with the learned potential OrbMol-v2, and then with DFT. Each ion was relaxed in its likely spins, first in def2-SVP, from the neutral's structure, from forms that the potential proposed and, with up to 8 atoms, from stretched and bent ones. It's the lowest form that any start reached, even if its bonds changed. Other isomers weren't searched for, and may lie lower.", "energies": "Differences of single points on those structures, with all electrons and scalar relativity (X2C), in x2c-TZVPPall with diffuse s, p and d functions (on H, x2c-TZVPall with a diffuse s). Each electronic state is the lowest found in ωB97X-D3(BJ), and the other methods start from it. Open shells are unrestricted, and so is a singlet where that was found to lower it. The main method is ωB97M-V, whose VV10 term is added after convergence, and B2GP-PLYP is a double hybrid. Each species has the spin that is lowest in ωB97M-V, unless all three other functionals put another lower. PBE0, and r²SCAN more so, tend to spread a hole or an extra electron too widely, which makes such ions too stable. An anion counts only if it holds its electron, in ωB97M-V and at its own structure, since the energy of one that doesn't depends on the basis.", "CCSD(T)": "On BHandHLYP's determinant of the same state, in x2c-QZVPPall with diffuse s to f functions (on H, x2c-TZVPPall with diffuse s and p). The empty orbitals are cut to the natural ones with fillings over about 10⁻⁴, and MP2 adds the rest. The valence is correlated, with the outer core of groups 1 to 12 and the filled d shell of groups 13 and 14. It isn't extrapolated to a complete basis.", "shared_terms": "Every method's value includes the same spin–orbit shift, from two-component X2C with Boettger's screening, in a split-valence basis, with 30% exact and 70% non-collinear Slater exchange, whose spin part is scaled where a transition metal's spin would otherwise change. In tests that scaling itself lowered a state by up to 0.14 eV (2% of an ionisation energy), and which states had it isn't recorded. The shift can also miss much of a degenerate level's lowering, which matters most in small radicals of heavy metals. Adiabatic values and thresholds are for 0 K, with the same unscaled zero-point energies. Vertical ones have none. An affinity is positive where the anion lies below the neutral.", "neutrals_whose_search_was_refined_in_PBE0-D3(BJ)_in_dft": ["CH3"]}, "checks_against_measurements": ["On 24 measured vertical ionisation energies of transition metals' compounds (d⁰ and d¹⁰ halides and oxides, metallocenes and two carbonyls), ωB97M-V is off by a mean of 0.22 eV (2.3%), which passes the limit of 5% that was set beforehand, as do its trends. It had no case like this one, so this counts as unchecked.", "On 23 measured adiabatic ionisation energies of transition metals' compounds (small oxides, carbonyls, Cp compounds and three monofluorides), ωB97M-V is off by a mean of 0.22 eV (2.9%), which passes the limit of 5% that was set beforehand, as do its trends. It had no case like this one, so this counts as unchecked.", "On 36 measured adiabatic electron affinities of transition metals' compounds (mostly oxides and carbonyls, with only two halides), ωB97M-V is off by a mean of 0.20 eV (9.8%), which passes the limit of 12% that was set beforehand, as do its trends. It had no case like this one, so this counts as unchecked.", "On 14 measured vertical detachment energies (two thirds of them of metal halides' closed-shell anions), ωB97M-V is off by a mean of 0.13 eV (2.7%), but that is too few to judge. It gave no value for 1 more. Its mean signed error is -2.0%, and its largest is 0.22 eV. Its differences between related molecules are 17% off, and 5 of the 5 that are clearly not zero have the right sign. The other methods' mean errors are PBE0-D3(BJ) 11.1% on 14, r²SCAN-D4 15.0% on 14, B2GP-PLYP-D3(BJ) 5.4% on 14, CCSD(T) 1.2% on 14.", "On 16 measured thresholds of dissociative ionisation (of halomethanes, three hydrides and three carbonyls), ωB97M-V is off by a mean of 0.25 eV (2.1%), which passes the limit of 3% that was set beforehand, as do its trends. It had no case like this one, so this counts as unchecked.", "Vertical affinities and the other thresholds have no check of their own."], "check_of_the_search": "120 of these molecules, of up to 25 atoms, were drawn at random and calculated again from other starts, with twice the search. Of 63 main-group ones, 59 kept their ionisation energies and adiabatic affinity within 0.05 eV (about 0.5% of an ionisation energy), and in 1 a value changed by over 0.2 eV or only one search found the ion. Of 57 with a transition metal, 54 kept their ionisation energies and adiabatic affinity within 0.05 eV (about 0.5% of an ionisation energy), and in none a value changed by over 0.2 eV or only one search found the ion.", "check_in_a_second_code": "Psi4 1.11 repeated ωB97M-V's single points for 56 small molecules drawn at random, from its own first guess and with no search for the electronic state. Of 99 adiabatic ionisation energies and affinities, 88 agree within 0.02 eV (about 0.2% of an ionisation energy, or 1% of an affinity), and 9 differ by over 0.1 eV. In 8 of those Psi4's total energies are the higher, as they would be if it stopped in a higher state. The median difference is 0.3 meV. ", "doubts": ["Some of these results are doubtful; see the notes after them."], "ionisation": {"vertical_ionisation_energy": {"eV": {"ωB97M-V": 8.11, "PBE0-D3(BJ)": 7.97, "r²SCAN-D4": 8.03, "B2GP-PLYP-D3(BJ)": 7.66, "CCSD(T)": 8.12}, "agreement": "They agree on its sign, and span 0.46 eV (6% of ωB97M-V's).", "of_which_eV": {"spin–orbit": 0.0}}, "adiabatic_ionisation_energy": {"eV": {"ωB97M-V": 8.09, "PBE0-D3(BJ)": 7.94, "r²SCAN-D4": 7.98, "B2GP-PLYP-D3(BJ)": 7.65, "CCSD(T)": 8.09}, "agreement": "They agree on its sign, and span 0.44 eV (5% of ωB97M-V's).", "of_which_eV": {"zero-point": -0.01, "spin–orbit": 0.01}}, "the_ion's_relaxation_from_the_neutral's_structure_in_ωB97M-V_eV": -0.02, "the_orbital_that_is_emptied_in_ωB97M-V": {"percent_on": {"Ni 3d": 47, "Ni 4s": 42, "C 2p": 10}, "rms_radius_Å": 1.4, "without_that_electron_it_is_a": "triplet"}}, "attachment": {"vertical_electron_affinity": {"eV": {"ωB97M-V": 0.31, "PBE0-D3(BJ)": 0.43, "r²SCAN-D4": 0.55, "B2GP-PLYP-D3(BJ)": 0.52, "CCSD(T)": 0.41}, "agreement": "They agree on its sign, and span 0.24 eV (77% of ωB97M-V's).", "of_which_eV": {"spin–orbit": 0.0}}, "adiabatic_electron_affinity": {"eV": {"ωB97M-V": 0.37, "PBE0-D3(BJ)": 0.47, "r²SCAN-D4": 0.59, "B2GP-PLYP-D3(BJ)": 0.52, "CCSD(T)": 0.42}, "agreement": "They agree on its sign, and span 0.22 eV (59% of ωB97M-V's).", "of_which_eV": {"zero-point": 0.04, "spin–orbit": 0.0}}, "anion's_vertical_detachment_energy": {"eV": {"ωB97M-V": 0.41, "PBE0-D3(BJ)": 0.52, "r²SCAN-D4": 0.65, "B2GP-PLYP-D3(BJ)": 0.67, "CCSD(T)": 0.49}, "agreement": "They agree on its sign, and span 0.26 eV (63% of ωB97M-V's).", "of_which_eV": {"spin–orbit": 0.0}}, "the_ion's_relaxation_from_the_neutral's_structure_in_ωB97M-V_eV": -0.02, "the_extra_electron's_orbital_in_the_relaxed_anion_in_ωB97M-V": {"percent_on": {"Ni 4s": 44, "C 2p": 14, "C 2s": 5, "Ni 3d": 5, "beyond the free atoms' filled and partly filled shells": 31}, "rms_radius_Å": 2.7, "without_that_electron_it_is_a": "doublet"}}, "breaking": {"a_threshold_is": "The least energy that an electron has to bring, for two parts at rest in their lowest forms. An ion can appear later than that, since no barrier or rate of breaking is calculated, and attachment happens only at the molecule's resonances, which aren't calculated either. A negative threshold means that the step gives out energy. To break a bond into neutrals or an ion pair, an electron usually has to excite the molecule first, which can take several eV more than the energy given. Only the breaks that are listed were calculated, and another, such as one within a ligand or the loss of H2 or HX, may need less.", "breaks": [{"parts": [{"species": "Ni", "name": "nickel atom", "spins": {"Ni": "triplet", "Ni⁺": "doublet", "Ni⁻": "doublet"}, "in_ωB97M-V_eV": {"adiabatic ionisation energy": 7.5, "adiabatic electron affinity": 1.06}}, {"species": "CH3", "name": "methyl radical", "spins": {"CH3": "doublet", "CH3⁺": "singlet", "CH3⁻": "singlet"}, "in_ωB97M-V_eV": {"adiabatic ionisation energy": 9.74, "adiabatic electron affinity": 0.05}}], "thresholds": [{"bond dissociation energy at 0 K": "NiMe → Ni + CH3", "eV": {"ωB97M-V": 2.62, "PBE0-D3(BJ)": 2.41, "r²SCAN-D4": 2.41, "B2GP-PLYP-D3(BJ)": 1.63, "CCSD(T)": 2.6}, "agreement": "They agree on its sign, and span 0.99 eV (38% of ωB97M-V's).", "of_which_eV": {"zero-point": -0.13, "spin–orbit": 0.0}}, {"dissociative ionisation": "e⁻ + NiMe → Ni⁺ + CH3 + 2 e⁻", "eV": {"ωB97M-V": 10.13, "PBE0-D3(BJ)": 10.23, "r²SCAN-D4": 10.69, "B2GP-PLYP-D3(BJ)": 9.28, "CCSD(T)": 10.19}, "agreement": "They agree on its sign, and span 1.41 eV (14% of ωB97M-V's).", "of_which_eV": {"zero-point": -0.13, "spin–orbit": -0.02}, "dissociation_energy_of_NiMe⁺_into_these_in_ωB97M-V_eV": 2.04}, {"dissociative ionisation": "e⁻ + NiMe → Ni + CH3⁺ + 2 e⁻", "eV": {"ωB97M-V": 12.36, "PBE0-D3(BJ)": 12.4, "r²SCAN-D4": 12.56, "B2GP-PLYP-D3(BJ)": 11.41, "CCSD(T)": 12.41}, "agreement": "They agree on its sign, and span 1.15 eV (9% of ωB97M-V's).", "of_which_eV": {"zero-point": -0.09, "spin–orbit": 0.0}, "dissociation_energy_of_NiMe⁺_into_these_in_ωB97M-V_eV": 4.27}, {"dissociative attachment": "e⁻ + NiMe → Ni⁻ + CH3", "eV": {"ωB97M-V": 1.56, "PBE0-D3(BJ)": 1.4, "r²SCAN-D4": 1.43, "B2GP-PLYP-D3(BJ)": 0.64, "CCSD(T)": 1.42}, "agreement": "They agree on its sign, and span 0.92 eV (59% of ωB97M-V's).", "of_which_eV": {"zero-point": -0.13, "spin–orbit": -0.01}, "dissociation_energy_of_NiMe⁻_into_these_in_ωB97M-V_eV": 1.94}, {"dissociative attachment": "e⁻ + NiMe → Ni + CH3⁻", "eV": {"ωB97M-V": 2.57, "PBE0-D3(BJ)": 2.48, "r²SCAN-D4": 2.54, "B2GP-PLYP-D3(BJ)": 1.68, "CCSD(T)": 2.55}, "agreement": "They agree on its sign, and span 0.89 eV (35% of ωB97M-V's).", "of_which_eV": {"zero-point": -0.16, "spin–orbit": 0.0}, "dissociation_energy_of_NiMe⁻_into_these_in_ωB97M-V_eV": 2.94}, {"ion pair": "e⁻ + NiMe → Ni⁺ + CH3⁻ + e⁻", "eV": {"ωB97M-V": 10.07, "PBE0-D3(BJ)": 10.31, "r²SCAN-D4": 10.82, "B2GP-PLYP-D3(BJ)": 9.33, "CCSD(T)": 10.14}, "agreement": "They agree on its sign, and span 1.49 eV (15% of ωB97M-V's).", "of_which_eV": {"zero-point": -0.16, "spin–orbit": -0.02}}]}], "notes": ["In ωB97M-V the lowest dissociative ionisation here is e⁻ + NiMe → Ni⁺ + CH3 + 2 e⁻, at 10.13 eV. It's the lowest in the other methods too.", "In ωB97M-V the lowest dissociative attachment here is e⁻ + NiMe → Ni⁻ + CH3, at 1.56 eV. It's the lowest in the other methods too."]}, "structures": [{"species": "NiMe", "spin": "doublet", "⟨S²⟩_in_ωB97M-V": 0.78, "spins_relaxed": ["doublet", "quartet"], "starts_relaxed": {"by the learned potential": 22, "by DFT": 10}, "in_ωB97X-D3(BJ)": {"parts": [{"part": "Ni", "count": 1, "Hirshfeld_charge_e": 0.18, "Hirshfeld_spin": 1.01}, {"part": "Me", "count": 1, "distances_Å": {"Ni–C": 1.909}, "Hirshfeld_charge_e": -0.18, "Hirshfeld_spin": -0.01}], "zero_point_energy_eV": 0.947, "harmonic_wavenumbers_cm⁻¹": "545 665 665 1171 1455 1456 3050 3137 3138", "atoms_Å": "Ni 0.000 0.000 0.000; C 0.767 -0.499 1.675; H 0.849 -1.588 1.733; H 1.763 -0.058 1.774; H 0.134 -0.143 2.492"}}, {"species": "NiMe⁺", "spin": "triplet", "⟨S²⟩_in_ωB97M-V": 2.0, "spins_relaxed": ["singlet", "triplet"], "electronic_energies_of_other_low_spins_over_this_one_eV": {"singlet": {"ωB97M-V": 0.38, "PBE0-D3(BJ)": 0.48, "r²SCAN-D4": 0.51, "B2GP-PLYP-D3(BJ)": 0.02, "note": "This is a mixture of spins (⟨S²⟩ is 1.01 in ωB97M-V), so the pure singlet's gap may differ much. It's probably about twice as large."}}, "starts_relaxed": {"by the learned potential": 24, "by DFT": 6}, "in_ωB97X-D3(BJ)": {"parts": [{"part": "Ni", "count": 1, "Hirshfeld_charge_e": 0.85, "Hirshfeld_spin": 1.73}, {"part": "Me", "count": 1, "distances_Å": {"Ni–C": 1.924}, "Hirshfeld_charge_e": 0.15, "Hirshfeld_spin": 0.27}], "zero_point_energy_eV": 0.94, "harmonic_wavenumbers_cm⁻¹": "511 598 624 1173 1418 1419 3058 3180 3186", "atoms_Å": "Ni 0.000 0.000 0.000; C 0.763 -0.471 1.703; H 0.833 -1.561 1.698; H 1.739 0.018 1.730; H 0.075 -0.091 2.459"}}, {"species": "NiMe⁻", "spin": "triplet", "⟨S²⟩_in_ωB97M-V": 2.02, "spins_relaxed": ["singlet", "triplet"], "electronic_energies_of_other_low_spins_over_this_one_eV": {"singlet": {"ωB97M-V": 0.13, "PBE0-D3(BJ)": 0.12, "r²SCAN-D4": 0.12, "B2GP-PLYP-D3(BJ)": -0.56, "note": "This is a mixture of spins (⟨S²⟩ is 0.84 in ωB97M-V), so the pure singlet's gap may differ much. It's probably about twice as large."}}, "starts_relaxed": {"by the learned potential": 20, "by DFT": 6}, "in_ωB97X-D3(BJ)": {"parts": [{"part": "Ni", "count": 1, "Hirshfeld_charge_e": -0.55, "Hirshfeld_spin": 1.86}, {"part": "Me", "count": 1, "distances_Å": {"Ni–C": 1.99}, "Hirshfeld_charge_e": -0.45, "Hirshfeld_spin": 0.14}], "zero_point_energy_eV": 0.903, "harmonic_wavenumbers_cm⁻¹": "432 534 535 1105 1449 1450 2974 3046 3047", "atoms_Å": "Ni 0.000 0.000 0.000; C 0.799 -0.494 1.755; H 0.912 -1.585 1.848; H 1.795 -0.044 1.880; H 0.169 -0.150 2.589"}}], "notes_on_the_results": {"doubts": ["The double hybrid lies 0.95 eV outside the other functionals' range for e⁻ + NiMe → Ni + CH3⁺ + 2 e⁻ (and over 0.6 eV for 5 more thresholds). Either side may be wrong, as where one determinant describes a species badly.", "In the reference determinant of B2GP-PLYP-D3(BJ), NiMe is a mixture of spins (⟨S²⟩ is 1.45, against 0.75 for a pure doublet), which makes B2GP-PLYP-D3(BJ) less sure.", "The methods disagree on the spin of NiMe⁻: the singlet is lower in B2GP-PLYP-D3(BJ), by up to 0.56 eV. The relaxed NiMe⁻ is taken as the triplet in every method.", "In r²SCAN-D4, Ni slid away from the electronic state that it started in.", "In the reference determinant of B2GP-PLYP-D3(BJ), NiMe at the anion's structure is a mixture of spins (⟨S²⟩ is 1.53, against 0.75 for a pure doublet), which makes B2GP-PLYP-D3(BJ) less sure.", "In B2GP-PLYP-D3(BJ), NiMe at the anion's structure slid away from the electronic state that it started in."]}, "run_times": ["search over shapes, conformers and spins, with the learned potential OrbMol-v2 (5 atoms): 13 s on 4 vCPUs (Intel Xeon).", "ωB97X-D3(BJ) relaxations of a neutral species, with its vibrations, and its single points in four functionals and with spin–orbit coupling, and its ions at that structure, its Hartree–Fock orbitals and its dipole in small fields, in PySCF, 3 runs (1 to 5 atoms): 35 to 477 s each on 4 vCPUs (AMD EPYC).", "CCSD(T) in a quadruple-zeta basis, in PySCF, 3 runs (5 atoms): 117 to 318 s each on 8 vCPUs (AMD EPYC, Intel Xeon).", "search over the ions' shapes, conformers and spins, with the learned potential OrbMol-v2, 2 runs (4 to 5 atoms): 16 to 24 s each on 4 vCPUs (AMD EPYC).", "ωB97X-D3(BJ) relaxations of a cation, with its vibrations, and its single points in four functionals and with spin–orbit coupling, in PySCF, 3 runs (1 to 5 atoms): 17 to 198 s each on 4 vCPUs (AMD EPYC).", "ωB97X-D3(BJ) relaxations of an anion, with its vibrations, and its single points in four functionals and with spin–orbit coupling, in PySCF, 3 runs (1 to 5 atoms): 29 to 271 s each on 4 vCPUs (AMD EPYC).", "CCSD(T) in a quadruple-zeta basis, in PySCF, 6 runs (1 to 4 atoms): 9 to 70 s each on 4 vCPUs (AMD EPYC)."]}